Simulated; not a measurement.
{"formula": "Sr2InGaS5", "space_group": "Cmc2_1", "property": "piezoelectric response", "method": {"name": "r²SCAN, from the Berry phases and stresses of strained cells, the Born charges and the vibrations at Γ, at 0 K", "program": "dft", "known_error": "In our tests of r²SCAN on three crystals like wurtzite, d₃₃ was 2 to 20% from the measured one, and a soft crystal's coefficients, or those whose electrons' and atoms' parts largely cancel, can be much further off."}, "notes": ["The coefficients are the independent ones of one domain, in Voigt's notation, with x along a and y in the plane of a and b. e is for a held strain, and d for a free crystal. Both change sign in the inverted crystal.", "The remaining notes are on the crystal's structure and ground state.", "The gap in r²SCAN is typically 20 to 30% too narrow, by our tests."], "caution": "Some of these results are doubtful; see the notes after them.", "values": {"largest_longitudinal_e_C_per_m2": 0.29, "largest_longitudinal_d_pC_per_N": null, "largest_shear_d_pC_per_N": null, "size_of_hydrostatic_d_pC_per_N": 7.7, "largest_longitudinal_g_mV_m_per_N": null, "largest_thickness_coupling_k2_percent": 0.7, "largest_shear_thickness_coupling_k2_percent": null, "largest_clamped_film_e31f_C_per_m2": 0.54, "largest_harvesting_figure_GPa": 2.3, "e_C_per_m2": {"e15": 0.08, "e24": 0.1, "e31": -0.04, "e32": 0.55, "e33": 0.02}, "d_pC_per_N": null, "elastic_constants_GPa": {"C11": 121, "C12": 39.7, "C13": 27.3, "C22": 50.6, "C23": 47.0, "C33": 70.3, "C44": 25.4, "C55": 36.0, "C66": 31.5}}, "structure": {"cell": {"a": 3.868, "b": 18.013, "c": 12.096}, "sites": [["Sr", "4a", 0, 0.1134, 0], ["Sr", "4a", 0, 0.1227, 0.3698], ["In", "4a", 0, 0.2186, 0.6521], ["Ga", "4a", 0, 0.4399, 0.2379], ["S", "4a", 0, 0.0471, 0.6324], ["S", "4a", 0, 0.2854, 0.0081], ["S", "4a", 0, 0.3171, 0.2971], ["S", "4a", 0, 0.3557, 0.6814], ["S", "4a", 0, 0.4979, 0.4005]], "relaxed_in": "r²SCAN", "starting_structure": "a calculated one from the Alexandria database"}, "ground_state": {"method": "r²SCAN", "program": "dft", "energy_above_hull_meV_per_atom": 20, "magnetic_order": "none"}, "notes_on_the_results": {"notes": ["Strain coefficients, for a free crystal, as calculated but too unsure to count: d₁₅ = 2.3, d₂₄ = 3.8, d₃₁ = −7.5, d₃₂ = 36.1 and d₃₃ = −20.9 pC/N.", "The longitudinal e is largest in size along (x, y, z) = (0.00, 0.81, 0.59), at +0.29 C/m². Of that, −0.17 comes from the electrons with the atoms held, and +0.46 from the atoms' shifts.", "A plate's most nearly longitudinal thickness vibration has a coupling k² of up to 0.7%, with the plate's normal along (x, y, z) = (0.00, 0.82, 0.57). Along it, the static permittivity with the cell held is 15.4, and the stiffness against stretching is 73 GPa. A shear thickness vibration's k² is too unsure to count as a result, since a small error in the forces would change it by more than a quarter.", "In a film that its substrate holds in the plane, the transverse coefficient e₃₁,f, which is the charge on its faces for a stretch in the plane, is up to 0.54 C/m² in size, with the film's normal along (x, y, z) = (0.00, 0.33, 0.94). With that normal, e₃₁,f is +0.54 C/m² for a stretch along (x, y, z) = (0.00, 0.94, −0.33), against −0.09 for one across that. Of the +0.54, −0.09 comes from the electrons with the atoms held, and +0.63 from the atoms' shifts, to which the vibration at 48 cm⁻¹ (40% In, 25% S, 20% Sr and 15% Ga, by kinetic energy) gives +0.57. The harvesting figure e₃₁,f²/ε is up to 2.3 GPa, with the normal along (x, y, z) = (0.00, 0.27, 0.96), where the film's relative permittivity is 14.4.", "The strain coefficients d are too unsure to count one by one, since together they would change by more than a quarter with C₁₁, C₂₂, … C₆₆ each 1 GPa stiffer and the vibrations stiffer by their likely error. Most of that change comes from the vibrations, the lowest of which is at 48 cm⁻¹. So stiffened, the largest longitudinal d would be 13.5 pC/N, a plate's largest voltage coefficient g would be 101 mV m/N and the largest shear coefficient would be 30.3 pC/N. The hydrostatic coefficient, which is the polarisation that an equal pressure on all sides gives, is less sensitive, and is 7.7 pC/N in size. The least principal strain coefficient for a field along the polar axis is too unsure to count as a result, since a small error in the forces would change it by more than a quarter.", "Those oversensitive figures came out as follows: the shear k² 4.6%, the largest longitudinal d 20.9 pC/N, a plate's largest g 144.9 mV m/N, the largest shear coefficient 44.7 pC/N and the least principal strain coefficient −20.9 pC/N."]}, "run_times": {"this_property": ["r²SCAN DFPT Γ-point phonons, permittivity and Born charges with their ground state (18 atoms, 40 k-points, further k-points of its own for the field's response): 1.9 min on 16 vCPUs (Intel Xeon).", "r²SCAN single point with Berry-phase polarisation (18 atoms, 98 k-points): 55 s on 4 vCPUs (Intel Xeon).", "r²SCAN single point with Berry-phase polarisation, 6 runs (18 atoms, 98 k-points): 15 to 30 s each on 16 vCPUs (Intel Xeon), summing to 2.1 min.", "Together these used 68 vCPU-minutes."]}}